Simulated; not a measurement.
{"formula": "CsLiF2", "space_group": "C2/c", "property": "lattice thermal conductivity", "of": {"temperature_K": 300}, "method": {"name": "the phonons' Boltzmann equation with three-phonon, four-phonon and isotope scattering, and wave-like tunnelling between branches, on forces from r²SCAN", "program": "The DFT code, phono3py 4.13 and FourPhonon 1.3, with our own scripts for the force constants", "known_error": "In our tests near 300 K, some in PBEsol, crystals that were too anharmonic for this method or had imaginary modes came out at 0.3 to 4 times the measured value."}, "notes": ["Wavevectors q are in the reciprocal axes of the conventional cell. After ≡ comes the shortest equivalent one.", "The remaining notes are on the crystal's structure and ground state.", "The gap of a halide in r²SCAN is typically 25 to 35% too narrow, by our tests."], "caution": "Some of these results are doubtful; see the notes after them.", "values": {"conductivity_W_per_m_K": null}, "structure": {"cell": {"a": 5.999, "b": 11.65, "c": 8.116, "beta": 93.58}, "sites": [["Cs", "8f", 0.239, 0.0919, 0.4305], ["Li", "8f", 0.2466, 0.2005, 0.8613], ["F", "4e", 0, 0.3219, 0.25], ["F", "4e", 0, 0.8637, 0.25], ["F", "8f", 0.2264, 0.356, 0.9231]], "relaxed_in": "r²SCAN", "starting_structure": "a measured one from the Crystallography Open Database"}, "ground_state": {"method": "r²SCAN", "program": "dft", "energy_above_hull_meV_per_atom": 0, "magnetic_order": "none"}, "notes_on_the_results": {"notes": ["The conductivity isn't settled, since at 300 K the calculated widths of its phonons are on average 8.4% of their frequencies, and we trust this perturbation theory only up to 8%. The fitted force constants give no imaginary phonon.", "The solution itself came to 0.81 W/(m K), as a mean over directions. That and the figures below may be far off, and count as no values. In our tests, crystals that were too anharmonic mostly came out at 0.4 to 0.9 times their measured conductivities, but CuI at 4 times. The force constants were fitted to the forces in 86 randomly displaced supercells, with Born charges found by perturbation theory with r²SCAN.", "By direction, the solution came to 1.01 W/(m K) along a, 0.57 along b and 0.87 along c, and its principal values are 0.57, 0.84 and 1.03. The lowest lies along b.", "The heat capacity is 2.03 MJ/(m³ K). In displacements as large as classical thermal motion's, the cubic forces are 27% of the harmonic ones. The strongest bonds set that figure, which says little of a loosely held atom. Over all the modes, most of which carry little heat, the phonons' widths are on average 8.4% of their frequencies. Four-phonon collisions make 18% of the scattering of those that carry the heat.", "Half of the heat is carried by phonons below 37 cm⁻¹, and nine tenths below 274, in a spectrum that reaches 585 and whose widest gap runs from 352 to 420. Half is carried by free paths of over 2.9 nm, in modes that hold 2.0% of the heat capacity. Half is carried by phonons that are faster than 1.5 km/s, and half by those that live longer than 2.3 ps. These medians follow whichever modes still carry the heat, so more scattering can raise them.", "By frequency, in steps of 50 cm⁻¹ from zero, the shares of the heat are 58, 9, 6, 6, 7, 7 and 5%, with 3% above 350. By branch, counted from the lowest at each wavevector, the first 6 carry 20, 18, 18, 2, 3 and 1%, and the other 42 together 39%.", "These are the 8 modes with the largest shares of the heat on this mesh of 450 wavevectors, each with its number of equivalent wavevectors, its frequency, speed and lifetime, and their joint share: branch 3 at q = (0, 1/5, 0), ×2, 19 cm⁻¹, 3.2 km/s, 16 ps, 3.1%; branch 3 at q = (1/9, 1/5, 0), ×4, 27 cm⁻¹, 3.2 km/s, 8.0 ps, 3.0%; branch 3 at q = (1/9, 0, 0), ×2, 25 cm⁻¹, 3.8 km/s, 9.8 ps, 2.9%; branch 2 at q = (0, 1/5, 0), ×2, 8 cm⁻¹, 1.4 km/s, 48 ps, 1.7%; branch 2 at q = (1/9, 1/5, 0), ×4, 18 cm⁻¹, 2.2 km/s, 9.9 ps, 1.7%; branch 3 at q = (0, 0, 1/5), ×2, 31 cm⁻¹, 3.4 km/s, 4.3 ps, 1.5%; branch 3 at q = (0, 1/5, 1/5), ×4, 33 cm⁻¹, 2.8 km/s, 4.0 ps, 1.4%; branch 1 at q = (1/9, 0, 0), ×2, 9 cm⁻¹, 1.4 km/s, 29 ps, 1.2%. The modes nearest Γ also stand for the longer waves that the mesh misses, so their shares, and those of the lowest frequencies, depend on the mesh. The four-phonon rates are sampled at random, so the lifetime and share of a mode that is scattered mostly that way can be far off.", "It would be 15% higher without four-phonon scattering, the same with one isotope of each element, and the same by relaxation times, which treat every collision as resisting the flow. Tunnelling between modes gives 36% of it, or 0.30 W/(m K), which is left out of the shares of the heat above. Our own correction for the longest sound waves, which phono3py's mesh samples poorly, gives 7% of the conductivity. In grains of 100 nm, whose walls scatter every phonon, it is 0.77 W/(m K), or 95% as much. That includes 0.30 W/(m K) of tunnelling, which was calculated again with the walls' scattering added to the modes' widths. Of the heat in those grains, tunnelling aside, half is carried below 42 cm⁻¹ and nine tenths below 285, and the lowest three branches carry 51%. With tunnelling, the conductivity within such a grain is 0.95 W/(m K) along a, 0.52 along b and 0.84 along c. Tunnelling isn't calculated again for the mean values without four-phonon scattering and with one isotope of each element, but is held at 0.30 W/(m K).", "By the fitted force constants, the lowest optical mode at Γ is 39 cm⁻¹, moving the atoms mostly along b, with 96% of its kinetic energy on Cs; and the lowest mode of the waves that double the cell, at the zone-boundary point q = (1, 0, 0) ≡ (0, 1, 0), is 19 cm⁻¹, with 82% of its kinetic energy on Cs and 15% on F. Under 40 cm⁻¹ the fit can be off by tens of cm⁻¹, and can hide a weak instability. A mode can be low because its atoms are heavy, so these shares needn't show which atom is held most loosely.", "At 300 K its phonons are strongly damped. Heat then also shifts their frequencies, which is left out, and can change the value by a third or more.", "A separate calculation of its harmonic spectrum, by frozen waves, found no imaginary mode at its own wavevectors."]}, "run_times": {"this_property": ["Drawing of randomly displaced supercells: 2 s on 4 vCPUs (AMD EPYC).", "r²SCAN single point, 72 runs: from 6 s (64 atoms, 4 k-points) to 16 s (80 atoms, 2×2×2 k-mesh) on 16 vCPUs (AMD EPYC), summing to 11 min.", "r²SCAN single point, 18 runs: from 13 s (48 atoms, 4 k-points) to 19 s (80 atoms, 2 k-points) on 4 vCPUs (AMD EPYC), summing to 4.9 min.", "r²SCAN DFPT permittivity and Born charges with their ground state (16 atoms, 45 k-points, further k-points of its own for the field's response): 11 s on 16 vCPUs (AMD EPYC).", "phono3py and FourPhonon, phonon Boltzmann transport with three-phonon scattering and randomly sampled four-phonon processes, after a fit of force constants to given forces (16 atoms, 450 three-phonon q-points): 5.2 min on 16 vCPUs (AMD EPYC).", "Together these used 4.7 vCPU-hours."]}}